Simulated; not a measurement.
{"series": "HBr splitting across the bonds of amorphous silicon oxycarbide with 9% C and no H", "what_changes": "the bond", "about": "These values are gathered from the members' own records, and the series may have further members that aren't given here. A pair of members is compared in the methods that have both. The methods disagree on it if two put it in opposite orders, each by more than any stated margin, and it's otherwise too close to tell if one is within that margin. Signs are counted likewise. A percentage is null where the mean size is within the margin. Agreement between methods doesn't show that they're right.", "quantities": [{"quantity": "the lowest top over the free gas, in eV", "methods_and_checks": ["Plane-wave PAW DFT in VASP 6.6.1, at Γ, in periodic amorphous cells with no surface, which a learned potential quenched or annealed and DFT relaxed. The learned potential PET-MAD searched the bonds, and r²SCAN+rVV10 repeated a few. The other methods are single points at its structures. A molecule H–Y splits across a bond M–X, to give M–Y and X–H. It reacts, with no second one to help it, and energies have no zero-point term. A top is a path's highest saddle, and its barrier counts from the lowest minimum found before it, inside the film. A lowest value is among the few bonds that DFT repeated, and a typical one is a mean over about three near the potential's median. Energies over the free gas include the strain of making room in a cell of fixed volume, which a surface would spare, and which can outweigh the bonds' own energies in a dense film or for a large molecule. At a metal, Y usually ends among several cations, of which M is only one and needn't be the nearest, so a film's different bonds can give much the same products. In a silicate X may have no second Si, so that the reaction there cuts no bridge between two Si. These reactions missed our thin check against measurements: the lowest energies of reaction were about 1.1 eV (530%) too low, the measured ones lay between our lowest and typical ones, and one of three orders was wrong. In small molecules all four functionals put such tops about 0.2 eV (15%) under CCSD(T)'s, so their agreement doesn't bound the error. A typical value is also unsure by about 0.2 eV (11 to 27%), from the choice of bonds. In films with a metal, a harder search moved values by up to 0.4 eV (about half their size), and a large molecule's typical ones by far more."], "members": [{"member": "Si–C", "note": "Of the 6 bonds studied, the molecule splits at another bond first at 1.", "r²SCAN+rVV10": 1.09, "r²SCAN": 1.43, "rev-vdW-DF2": 1.18, "PBE0-D3(BJ)": 1.12}, {"member": "Si–O", "r²SCAN+rVV10": -0.02, "r²SCAN": 0.26, "rev-vdW-DF2": -0.01, "PBE0-D3(BJ)": -0.04}], "agreement": {"margin": 0.1, "all methods": {"on_each_member's_sign": {"agree": 1, "disagree": 0, "too_close_to_tell": 1}, "on_each_pair's_order": {"agree": 1, "disagree": 0}}, "r²SCAN against r²SCAN+rVV10": {"on_each_member's_sign": {"agree": 1, "disagree": 0, "too_close_to_tell": 1}, "on_each_pair's_order": {"agree": 1, "disagree": 0}, "mean_difference": 0.31, "mean_absolute_difference_as_percent_of_the_mean_size": 55.9, "mean_absolute_difference_in_changes_between_members_as_percent_of_their_mean_size": 5.4}, "rev-vdW-DF2 against r²SCAN+rVV10": {"on_each_member's_sign": {"agree": 1, "disagree": 0, "too_close_to_tell": 1}, "on_each_pair's_order": {"agree": 1, "disagree": 0}, "mean_difference": 0.05, "mean_absolute_difference_as_percent_of_the_mean_size": 9.0, "mean_absolute_difference_in_changes_between_members_as_percent_of_their_mean_size": 7.2}, "PBE0-D3(BJ) against r²SCAN+rVV10": {"on_each_member's_sign": {"agree": 1, "disagree": 0, "too_close_to_tell": 1}, "on_each_pair's_order": {"agree": 1, "disagree": 0}, "mean_difference": 0.005, "mean_absolute_difference_as_percent_of_the_mean_size": 4.5, "mean_absolute_difference_in_changes_between_members_as_percent_of_their_mean_size": 4.5}}}, {"quantity": "the barrier at the bond with the lowest top, in eV", "methods_and_checks": ["Plane-wave PAW DFT in VASP 6.6.1, at Γ, in periodic amorphous cells with no surface, which a learned potential quenched or annealed and DFT relaxed. The learned potential PET-MAD searched the bonds, and r²SCAN+rVV10 repeated a few. The other methods are single points at its structures. A molecule H–Y splits across a bond M–X, to give M–Y and X–H. It reacts, with no second one to help it, and energies have no zero-point term. A top is a path's highest saddle, and its barrier counts from the lowest minimum found before it, inside the film. A lowest value is among the few bonds that DFT repeated, and a typical one is a mean over about three near the potential's median. Energies over the free gas include the strain of making room in a cell of fixed volume, which a surface would spare, and which can outweigh the bonds' own energies in a dense film or for a large molecule. At a metal, Y usually ends among several cations, of which M is only one and needn't be the nearest, so a film's different bonds can give much the same products. In a silicate X may have no second Si, so that the reaction there cuts no bridge between two Si. These reactions missed our thin check against measurements: the lowest energies of reaction were about 1.1 eV (530%) too low, the measured ones lay between our lowest and typical ones, and one of three orders was wrong. In small molecules all four functionals put such tops about 0.2 eV (15%) under CCSD(T)'s, so their agreement doesn't bound the error. A typical value is also unsure by about 0.2 eV (11 to 27%), from the choice of bonds. In films with a metal, a harder search moved values by up to 0.4 eV (about half their size), and a large molecule's typical ones by far more."], "members": [{"member": "Si–C", "note": "Of the 6 bonds studied, the molecule splits at another bond first at 1.", "r²SCAN+rVV10": 1.36, "r²SCAN": 1.38, "rev-vdW-DF2": 1.38, "PBE0-D3(BJ)": 1.39}, {"member": "Si–O", "r²SCAN+rVV10": 0.52, "r²SCAN": 0.51, "rev-vdW-DF2": 0.49, "PBE0-D3(BJ)": 0.52}], "agreement": {"margin": 0.1, "all methods": {"on_each_member's_sign": {"agree": 2, "disagree": 0}, "on_each_pair's_order": {"agree": 1, "disagree": 0}}, "r²SCAN against r²SCAN+rVV10": {"on_each_member's_sign": {"agree": 2, "disagree": 0}, "on_each_pair's_order": {"agree": 1, "disagree": 0}, "mean_difference": 0.005, "mean_absolute_difference_as_percent_of_the_mean_size": 1.6, "mean_absolute_difference_in_changes_between_members_as_percent_of_their_mean_size": 3.6}, "rev-vdW-DF2 against r²SCAN+rVV10": {"on_each_member's_sign": {"agree": 2, "disagree": 0}, "on_each_pair's_order": {"agree": 1, "disagree": 0}, "mean_difference": -0.005, "mean_absolute_difference_as_percent_of_the_mean_size": 2.7, "mean_absolute_difference_in_changes_between_members_as_percent_of_their_mean_size": 6.0}, "PBE0-D3(BJ) against r²SCAN+rVV10": {"on_each_member's_sign": {"agree": 2, "disagree": 0}, "on_each_pair's_order": {"agree": 1, "disagree": 0}, "mean_difference": 0.015, "mean_absolute_difference_as_percent_of_the_mean_size": 1.6, "mean_absolute_difference_in_changes_between_members_as_percent_of_their_mean_size": 3.6}}}, {"quantity": "the lowest energy of reaction, in eV", "methods_and_checks": ["Plane-wave PAW DFT in VASP 6.6.1, at Γ, in periodic amorphous cells with no surface, which a learned potential quenched or annealed and DFT relaxed. The learned potential PET-MAD searched the bonds, and r²SCAN+rVV10 repeated a few. The other methods are single points at its structures. A molecule H–Y splits across a bond M–X, to give M–Y and X–H. It reacts, with no second one to help it, and energies have no zero-point term. A top is a path's highest saddle, and its barrier counts from the lowest minimum found before it, inside the film. A lowest value is among the few bonds that DFT repeated, and a typical one is a mean over about three near the potential's median. Energies over the free gas include the strain of making room in a cell of fixed volume, which a surface would spare, and which can outweigh the bonds' own energies in a dense film or for a large molecule. At a metal, Y usually ends among several cations, of which M is only one and needn't be the nearest, so a film's different bonds can give much the same products. In a silicate X may have no second Si, so that the reaction there cuts no bridge between two Si. These reactions missed our thin check against measurements: the lowest energies of reaction were about 1.1 eV (530%) too low, the measured ones lay between our lowest and typical ones, and one of three orders was wrong. In small molecules all four functionals put such tops about 0.2 eV (15%) under CCSD(T)'s, so their agreement doesn't bound the error. A typical value is also unsure by about 0.2 eV (11 to 27%), from the choice of bonds. In films with a metal, a harder search moved values by up to 0.4 eV (about half their size), and a large molecule's typical ones by far more."], "members": [{"member": "Si–C", "r²SCAN+rVV10": -2.32, "r²SCAN": -2.11, "rev-vdW-DF2": -2.11, "PBE0-D3(BJ)": -2.35}, {"member": "Si–O", "r²SCAN+rVV10": -1.04, "r²SCAN": -0.78, "rev-vdW-DF2": -0.72, "PBE0-D3(BJ)": -1.24}], "agreement": {"margin": 0.1, "all methods": {"on_each_member's_sign": {"agree": 2, "disagree": 0}, "on_each_pair's_order": {"agree": 1, "disagree": 0}}, "r²SCAN against r²SCAN+rVV10": {"on_each_member's_sign": {"agree": 2, "disagree": 0}, "on_each_pair's_order": {"agree": 1, "disagree": 0}, "mean_difference": 0.235, "mean_absolute_difference_as_percent_of_the_mean_size": 14.0, "mean_absolute_difference_in_changes_between_members_as_percent_of_their_mean_size": 3.9}, "rev-vdW-DF2 against r²SCAN+rVV10": {"on_each_member's_sign": {"agree": 2, "disagree": 0}, "on_each_pair's_order": {"agree": 1, "disagree": 0}, "mean_difference": 0.265, "mean_absolute_difference_as_percent_of_the_mean_size": 15.8, "mean_absolute_difference_in_changes_between_members_as_percent_of_their_mean_size": 8.6}, "PBE0-D3(BJ) against r²SCAN+rVV10": {"on_each_member's_sign": {"agree": 2, "disagree": 0}, "on_each_pair's_order": {"agree": 1, "disagree": 0}, "mean_difference": -0.115, "mean_absolute_difference_as_percent_of_the_mean_size": 6.8, "mean_absolute_difference_in_changes_between_members_as_percent_of_their_mean_size": 13.3}}}, {"quantity": "a typical top over the free gas, in eV", "methods_and_checks": ["Plane-wave PAW DFT in VASP 6.6.1, at Γ, in periodic amorphous cells with no surface, which a learned potential quenched or annealed and DFT relaxed. The learned potential PET-MAD searched the bonds, and r²SCAN+rVV10 repeated a few. The other methods are single points at its structures. A molecule H–Y splits across a bond M–X, to give M–Y and X–H. It reacts, with no second one to help it, and energies have no zero-point term. A top is a path's highest saddle, and its barrier counts from the lowest minimum found before it, inside the film. A lowest value is among the few bonds that DFT repeated, and a typical one is a mean over about three near the potential's median. Energies over the free gas include the strain of making room in a cell of fixed volume, which a surface would spare, and which can outweigh the bonds' own energies in a dense film or for a large molecule. At a metal, Y usually ends among several cations, of which M is only one and needn't be the nearest, so a film's different bonds can give much the same products. In a silicate X may have no second Si, so that the reaction there cuts no bridge between two Si. These reactions missed our thin check against measurements: the lowest energies of reaction were about 1.1 eV (530%) too low, the measured ones lay between our lowest and typical ones, and one of three orders was wrong. In small molecules all four functionals put such tops about 0.2 eV (15%) under CCSD(T)'s, so their agreement doesn't bound the error. A typical value is also unsure by about 0.2 eV (11 to 27%), from the choice of bonds. In films with a metal, a harder search moved values by up to 0.4 eV (about half their size), and a large molecule's typical ones by far more."], "members": [{"member": "Si–C", "note": "It's over 2 bonds. Of the 3 typical bonds studied, the molecule splits at another bond first at 1. A doubt at one of them: The path's stretches weren't all joined by saddles' own descents, so it may have a further hump. ", "r²SCAN+rVV10": 2.74, "r²SCAN": 3.08, "rev-vdW-DF2": 2.78, "PBE0-D3(BJ)": 2.78}, {"member": "Si–O", "note": "It's over 3 bonds. M and X stay bonded at 2 of them.", "r²SCAN+rVV10": 1.87, "r²SCAN": 2.23, "rev-vdW-DF2": 1.9, "PBE0-D3(BJ)": 1.76}], "agreement": {"margin": 0.1, "all methods": {"on_each_member's_sign": {"agree": 2, "disagree": 0}, "on_each_pair's_order": {"agree": 1, "disagree": 0}}, "r²SCAN against r²SCAN+rVV10": {"on_each_member's_sign": {"agree": 2, "disagree": 0}, "on_each_pair's_order": {"agree": 1, "disagree": 0}, "mean_difference": 0.35, "mean_absolute_difference_as_percent_of_the_mean_size": 15.2, "mean_absolute_difference_in_changes_between_members_as_percent_of_their_mean_size": 2.3}, "rev-vdW-DF2 against r²SCAN+rVV10": {"on_each_member's_sign": {"agree": 2, "disagree": 0}, "on_each_pair's_order": {"agree": 1, "disagree": 0}, "mean_difference": 0.035, "mean_absolute_difference_as_percent_of_the_mean_size": 1.5, "mean_absolute_difference_in_changes_between_members_as_percent_of_their_mean_size": 1.1}, "PBE0-D3(BJ) against r²SCAN+rVV10": {"on_each_member's_sign": {"agree": 2, "disagree": 0}, "on_each_pair's_order": {"agree": 1, "disagree": 0}, "mean_difference": -0.035, "mean_absolute_difference_as_percent_of_the_mean_size": 3.3, "mean_absolute_difference_in_changes_between_members_as_percent_of_their_mean_size": 17.2}}}, {"quantity": "a typical barrier, in eV", "methods_and_checks": ["Plane-wave PAW DFT in VASP 6.6.1, at Γ, in periodic amorphous cells with no surface, which a learned potential quenched or annealed and DFT relaxed. The learned potential PET-MAD searched the bonds, and r²SCAN+rVV10 repeated a few. The other methods are single points at its structures. A molecule H–Y splits across a bond M–X, to give M–Y and X–H. It reacts, with no second one to help it, and energies have no zero-point term. A top is a path's highest saddle, and its barrier counts from the lowest minimum found before it, inside the film. A lowest value is among the few bonds that DFT repeated, and a typical one is a mean over about three near the potential's median. Energies over the free gas include the strain of making room in a cell of fixed volume, which a surface would spare, and which can outweigh the bonds' own energies in a dense film or for a large molecule. At a metal, Y usually ends among several cations, of which M is only one and needn't be the nearest, so a film's different bonds can give much the same products. In a silicate X may have no second Si, so that the reaction there cuts no bridge between two Si. These reactions missed our thin check against measurements: the lowest energies of reaction were about 1.1 eV (530%) too low, the measured ones lay between our lowest and typical ones, and one of three orders was wrong. In small molecules all four functionals put such tops about 0.2 eV (15%) under CCSD(T)'s, so their agreement doesn't bound the error. A typical value is also unsure by about 0.2 eV (11 to 27%), from the choice of bonds. In films with a metal, a harder search moved values by up to 0.4 eV (about half their size), and a large molecule's typical ones by far more."], "members": [{"member": "Si–C", "note": "It's over 2 bonds. Of the 3 typical bonds studied, the molecule splits at another bond first at 1. A doubt at one of them: The path's stretches weren't all joined by saddles' own descents, so it may have a further hump. ", "r²SCAN+rVV10": 3.17, "r²SCAN": 3.22, "rev-vdW-DF2": 3.21, "PBE0-D3(BJ)": 3.26}, {"member": "Si–O", "note": "It's over 3 bonds. M and X stay bonded at 2 of them.", "r²SCAN+rVV10": 2.31, "r²SCAN": 2.36, "rev-vdW-DF2": 2.31, "PBE0-D3(BJ)": 2.25}], "agreement": {"margin": 0.1, "all methods": {"on_each_member's_sign": {"agree": 2, "disagree": 0}, "on_each_pair's_order": {"agree": 1, "disagree": 0}}, "r²SCAN against r²SCAN+rVV10": {"on_each_member's_sign": {"agree": 2, "disagree": 0}, "on_each_pair's_order": {"agree": 1, "disagree": 0}, "mean_difference": 0.05, "mean_absolute_difference_as_percent_of_the_mean_size": 1.8, "mean_absolute_difference_in_changes_between_members_as_percent_of_their_mean_size": 0.0}, "rev-vdW-DF2 against r²SCAN+rVV10": {"on_each_member's_sign": {"agree": 2, "disagree": 0}, "on_each_pair's_order": {"agree": 1, "disagree": 0}, "mean_difference": 0.02, "mean_absolute_difference_as_percent_of_the_mean_size": 0.7, "mean_absolute_difference_in_changes_between_members_as_percent_of_their_mean_size": 4.7}, "PBE0-D3(BJ) against r²SCAN+rVV10": {"on_each_member's_sign": {"agree": 2, "disagree": 0}, "on_each_pair's_order": {"agree": 1, "disagree": 0}, "mean_difference": 0.015, "mean_absolute_difference_as_percent_of_the_mean_size": 2.7, "mean_absolute_difference_in_changes_between_members_as_percent_of_their_mean_size": 17.4}}}, {"quantity": "a typical energy of reaction, in eV", "methods_and_checks": ["Plane-wave PAW DFT in VASP 6.6.1, at Γ, in periodic amorphous cells with no surface, which a learned potential quenched or annealed and DFT relaxed. The learned potential PET-MAD searched the bonds, and r²SCAN+rVV10 repeated a few. The other methods are single points at its structures. A molecule H–Y splits across a bond M–X, to give M–Y and X–H. It reacts, with no second one to help it, and energies have no zero-point term. A top is a path's highest saddle, and its barrier counts from the lowest minimum found before it, inside the film. A lowest value is among the few bonds that DFT repeated, and a typical one is a mean over about three near the potential's median. Energies over the free gas include the strain of making room in a cell of fixed volume, which a surface would spare, and which can outweigh the bonds' own energies in a dense film or for a large molecule. At a metal, Y usually ends among several cations, of which M is only one and needn't be the nearest, so a film's different bonds can give much the same products. In a silicate X may have no second Si, so that the reaction there cuts no bridge between two Si. These reactions missed our thin check against measurements: the lowest energies of reaction were about 1.1 eV (530%) too low, the measured ones lay between our lowest and typical ones, and one of three orders was wrong. In small molecules all four functionals put such tops about 0.2 eV (15%) under CCSD(T)'s, so their agreement doesn't bound the error. A typical value is also unsure by about 0.2 eV (11 to 27%), from the choice of bonds. In films with a metal, a harder search moved values by up to 0.4 eV (about half their size), and a large molecule's typical ones by far more."], "members": [{"member": "Si–C", "note": "It's over 3 bonds.", "r²SCAN+rVV10": 1.16, "r²SCAN": 1.49, "rev-vdW-DF2": 1.22, "PBE0-D3(BJ)": 1.12}, {"member": "Si–O", "note": "It's over 3 bonds. M and X stay bonded at 2 of them.", "r²SCAN+rVV10": 1.32, "r²SCAN": 1.67, "rev-vdW-DF2": 1.44, "PBE0-D3(BJ)": 1.12}], "agreement": {"margin": 0.1, "all methods": {"on_each_member's_sign": {"agree": 2, "disagree": 0}, "on_each_pair's_order": {"agree": 0, "disagree": 0, "too_close_to_tell": 1}}, "r²SCAN against r²SCAN+rVV10": {"on_each_member's_sign": {"agree": 2, "disagree": 0}, "on_each_pair's_order": {"agree": 1, "disagree": 0}, "mean_difference": 0.34, "mean_absolute_difference_as_percent_of_the_mean_size": 27.4, "mean_absolute_difference_in_changes_between_members_as_percent_of_their_mean_size": 12.5}, "rev-vdW-DF2 against r²SCAN+rVV10": {"on_each_member's_sign": {"agree": 2, "disagree": 0}, "on_each_pair's_order": {"agree": 1, "disagree": 0}, "mean_difference": 0.09, "mean_absolute_difference_as_percent_of_the_mean_size": 7.3, "mean_absolute_difference_in_changes_between_members_as_percent_of_their_mean_size": 37.5}, "PBE0-D3(BJ) against r²SCAN+rVV10": {"on_each_member's_sign": {"agree": 2, "disagree": 0}, "on_each_pair's_order": {"agree": 0, "disagree": 0, "too_close_to_tell": 1}, "mean_difference": -0.12, "mean_absolute_difference_as_percent_of_the_mean_size": 9.7, "mean_absolute_difference_in_changes_between_members_as_percent_of_their_mean_size": 100.0}}}]}